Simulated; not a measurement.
{"material": "amorphous Ge₂₂S₇₈", "family": "infrared chalcogenide glasses", "design": {"base": "S", "second": "Ge", "second_percent": 22, "third": null, "third_percent": 0, "fourth": null, "fourth_percent": 0}, "nominal_atomic_percent": {"Ge": 22.0, "S": 78.0}, "method": "One cell of this glass, which learned potentials quenched from the melt and DFT then relaxed. One cell's values scatter about the glass's. The melts were cooled under a load, which was chosen to bring six trial glasses near their measured densities. So fast a quench leaves more disorder than a real glass has, and the composition may really crystallise or unmix. VASP then calculated the cells in r²SCAN+rVV10 at one k-point, without spin. A cell counts as relaxed if no force is over 0.15 eV/Å. A learned potential proposes how the ions follow a strain or a field, and directions in which it slides are pinned. That can leave one cell's modulus a fifth too high. The moduli are Voigt's averages, an upper bound. Neighbours are counted within 0.4 Å of the sum of their covalent radii but not across four-membered rings, and their means are over the atoms. The mean bond length averages each kind of bond's median. The formation energy is from the elements' crystals and molecules, whose runs had their own cutoff and k-meshes, with no correction. The electrons' responses are plain r²SCAN's. The spectrum is of independent electrons on a finer mesh, with the empty bands raised by HSE06's shift. Tauc's line is fitted where α is 100,000 to 400,000 per cm. The index is at 1550 nm, from that spectrum alone. The index leaves out the defects' absorption, below the Tauc gap or under 0.25 eV in r²SCAN. A nearly gapless cell's index can be a fifth from the others'.", "check_against_measurements": {"summary": "Against measurements on chalcogenide films and glasses, this method's mean error, and its root-mean-square error in a change, were: density 3% low and 4% (32 cases, and 1 with no value); Young's modulus 14% low and 20% (32 cases); index 7% high and 11% (18 cases); dielectric constant κ 4% high and 24% (8 cases, and 2 with no value); Tauc gap 22% low and 29% (27 cases). Over amorphous materials of all sorts, they were 1% high and 2% for 50 bond lengths, and 1% high and 13% for 53 coordination numbers. Between like materials the Tauc gap did no better than predicting no change. There were too few cases to judge dielectric constant κ. No formation energy or thermal conductivity was compared.", "properties": {"density": {"bar": "met", "least_change_taken_as_resolved": "10%"}, "Young's modulus": {"bar": "missed, with an error in a change of 20%, against a bar of 13% and 44% for predicting no change", "least_change_taken_as_resolved": "22%"}, "refractive index": {"bar": "missed, with an error in a change of 11%, against a bar of 3.5% and 22% for predicting no change", "least_change_taken_as_resolved": "13%"}, "mean bond length": {"bar": "missed, with an error in a change of 2.7% among films, against a bar of 2% and 22% for predicting no change", "least_change_taken_as_resolved": "4%"}, "mean coordination number": {"bar": "missed, with an error in a change of 13% (15% among films), against a bar of 10% and 69% for predicting no change", "least_change_taken_as_resolved": "17%"}}, "failed": {"Tauc gap, between like materials": "an error in a change of 29%, against a bar of 9% and 24% for predicting no change"}}, "atoms_in_the_cell": {"Ge": 22, "S": 78}, "density_g_per_cm3": 2.265, "mean_coordination": 2.44, "mean_bond_length_angstrom": 2.188, "formation_energy_ev_per_atom": -0.166, "static_dielectric_constant": 4.83, "refractive_index": 1.963, "tauc_gap_ev": 2.675, "electronic_dielectric_constant": 3.859, "hse06_gap_between_levels_at_gamma_ev": 2.941, "failures": ["It gave no elastic constants. They came out unstable, which this method's noise can cause."], "structure_from_the_learned_potential": {"cubic_cell_side_angstrom": 14.298, "positions_angstrom": {"Ge": [[10.675, 10.107, 11.908], [3.098, 4.294, 8.056], [2.052, 10.67, 5.478], [1.735, 1.508, 11.578], [5.979, 13.642, 6.771], [10.098, 5.437, 0.95], [10.626, 3.494, 9.455], [8.557, 0.609, 1.181], [9.163, 11.669, 0.424], [12.359, 4.895, 3.297], [2.389, 5.788, 11.3], [11.164, 11.43, 3.207], [7.131, 0.528, 4.33], [9.103, 2.66, 13.365], [13.172, 11.442, 11.178], [8.462, 9.497, 3.142], [2.874, 14.021, 0.807], [0.826, 10.075, 8.524], [2.639, 12.272, 3.108], [11.317, 8.215, 4.407], [13.0, 0.691, 10.195], [13.036, 10.73, 5.835]], "S": [[9.984, 7.958, 11.754], [9.169, 11.635, 12.493], [12.993, 13.56, 11.931], [3.911, 0.14, 7.225], [13.006, 7.924, 9.958], [8.923, 4.5, 10.515], [5.011, 3.119, 8.304], [1.536, 4.581, 9.639], [13.426, 3.139, 4.166], [6.938, 3.623, 3.646], [2.839, 10.17, 7.511], [8.366, 8.46, 7.333], [0.263, 2.627, 12.899], [4.297, 13.586, 2.433], [11.418, 10.872, 9.919], [7.944, 8.024, 12.227], [2.084, 4.518, 3.634], [6.205, 12.806, 4.724], [2.079, 1.786, 1.21], [3.444, 4.353, 12.718], [8.034, 6.348, 0.908], [1.333, 12.469, 1.305], [6.274, 9.325, 3.411], [3.271, 10.221, 3.661], [10.051, 0.267, 8.895], [12.971, 3.651, 7.426], [11.591, 5.01, 8.126], [6.064, 4.722, 5.096], [1.781, 12.856, 5.079], [6.044, 9.696, 5.426], [12.628, 10.224, 12.98], [4.899, 6.581, 9.325], [11.098, 12.479, 1.245], [6.516, 8.046, 6.53], [3.708, 2.664, 11.643], [11.9, 2.5, 10.998], [11.983, 14.157, 8.38], [9.701, 2.069, 8.021], [13.298, 5.434, 1.338], [0.977, 10.855, 10.608], [4.421, 1.257, 8.87], [10.212, 0.82, 14.001], [8.727, 9.556, 0.927], [10.577, 4.312, 13.421], [0.787, 1.171, 9.572], [8.215, 11.621, 8.511], [3.971, 13.718, 13.199], [2.658, 2.904, 4.831], [8.037, 9.634, 8.988], [12.592, 6.458, 4.875], [11.859, 6.842, 0.884], [3.835, 5.077, 2.715], [12.491, 12.525, 4.599], [7.428, 2.433, 0.531], [0.678, 6.75, 12.406], [7.549, 6.297, 13.2], [5.731, 1.959, 3.314], [7.355, 1.073, 6.472], [8.071, 2.842, 11.342], [10.258, 4.299, 2.855], [2.344, 13.682, 11.956], [13.424, 6.313, 11.119], [12.047, 9.458, 2.705], [4.97, 6.161, 4.001], [12.227, 2.659, 5.773], [0.216, 1.61, 0.364], [7.426, 13.004, 0.874], [9.165, 11.323, 4.156], [9.138, 0.673, 3.352], [3.618, 7.54, 10.589], [11.348, 9.391, 6.319], [3.928, 6.319, 7.53], [13.86, 11.694, 7.641], [6.294, 12.398, 8.607], [0.024, 7.977, 8.35], [1.733, 3.247, 6.599], [9.239, 7.576, 3.982], [0.302, 9.41, 5.002]]}}, "structure_relaxed_by_dft": {"cubic_cell_side_angstrom": 14.43, "positions_angstrom": {"Ge": [[10.8, 10.232, 12.096], [3.104, 4.114, 8.064], [1.927, 10.891, 5.664], [1.816, 1.466, 11.621], [6.032, 13.647, 6.545], [10.366, 5.421, 0.835], [10.787, 3.444, 9.445], [8.802, 0.624, 1.197], [9.203, 11.761, 0.503], [12.55, 4.929, 3.3], [2.559, 5.671, 11.266], [11.175, 11.412, 3.297], [7.351, 0.518, 4.273], [9.391, 2.604, 13.452], [13.283, 11.579, 11.298], [8.434, 9.526, 3.179], [2.314, 0.356, 1.367], [0.771, 10.099, 8.673], [2.287, 12.868, 3.541], [11.303, 8.193, 4.442], [13.225, 0.65, 10.156], [13.076, 10.674, 5.912]], "S": [[10.152, 8.08, 11.837], [9.234, 11.704, 12.695], [13.079, 13.726, 11.953], [3.998, 0.053, 7.069], [13.245, 7.931, 10.265], [9.092, 4.386, 10.585], [5.073, 3.009, 8.207], [1.559, 4.482, 9.675], [13.613, 3.18, 4.215], [7.328, 3.687, 3.748], [2.77, 10.24, 7.628], [8.284, 8.477, 7.329], [0.412, 2.852, 12.754], [3.665, 0.128, 3.119], [11.52, 10.938, 10.074], [8.125, 8.054, 12.322], [2.187, 4.928, 4.068], [6.25, 12.992, 4.413], [1.228, 2.312, 1.461], [3.721, 4.209, 12.577], [8.298, 6.329, 0.811], [0.949, 13.052, 1.752], [6.23, 9.405, 3.456], [3.287, 10.901, 3.894], [10.308, 0.213, 8.864], [13.174, 3.751, 7.454], [11.732, 5.031, 8.16], [6.261, 4.782, 5.079], [1.319, 13.041, 5.54], [6.028, 9.886, 5.451], [12.76, 10.427, 13.156], [4.95, 6.379, 9.137], [11.166, 12.479, 1.334], [6.366, 8.259, 6.634], [3.836, 2.522, 11.461], [12.174, 2.509, 10.928], [12.239, 14.276, 8.316], [9.892, 2.014, 7.998], [13.575, 5.538, 1.397], [0.955, 11.012, 10.704], [4.557, 1.112, 8.742], [10.472, 0.754, 14.155], [8.713, 9.643, 0.963], [10.856, 4.276, 13.445], [0.946, 0.942, 9.599], [8.268, 11.679, 8.369], [3.614, 0.029, 14.011], [2.75, 3.045, 4.896], [8.166, 9.736, 8.955], [12.618, 6.469, 4.922], [12.101, 6.866, 0.829], [3.791, 5.242, 2.878], [12.481, 12.493, 4.721], [7.746, 2.49, 0.542], [0.945, 6.658, 12.523], [7.809, 6.281, 13.241], [6.079, 2.089, 3.288], [7.508, 0.887, 6.464], [8.35, 2.684, 11.433], [10.479, 4.3, 2.759], [2.232, 13.92, 12.604], [13.724, 6.29, 11.347], [12.067, 9.448, 2.767], [5.276, 6.196, 3.933], [12.419, 2.717, 5.818], [14.27, 1.882, 0.005], [7.537, 13.21, 0.897], [9.169, 11.314, 4.241], [9.395, 0.629, 3.37], [3.761, 7.397, 10.463], [11.377, 9.325, 6.382], [3.861, 6.129, 7.395], [13.797, 11.598, 7.8], [6.264, 12.257, 8.277], [0.027, 7.979, 8.578], [1.762, 2.974, 6.641], [9.213, 7.575, 3.987], [0.31, 9.477, 5.065]]}}, "run_times": ["melt and quench on a learned NEP in LAMMPS, and an anneal on PET-MAD-S 1.6, 6 runs (100 atoms): 896 to 1,545 s each on 4 vCPUs (AMD EPYC).", "r²SCAN+rVV10 relaxation in VASP, 6 runs (100 atoms): 343 to 1,668 s each on 16 vCPUs (AMD EPYC, Intel Xeon).", "r²SCAN response to a field in VASP, 4 runs (100 atoms): 1,206 to 2,224 s each on 16 vCPUs (AMD EPYC, Intel Xeon).", "r²SCAN+rVV10 force constants in VASP, 4 runs (100 atoms): 509 to 983 s each on 16 vCPUs (AMD EPYC).", "r²SCAN+rVV10 elastic constants in VASP, 5 runs (100 atoms): 798 to 992 s each on 16 vCPUs (AMD EPYC).", "HSE06 levels in VASP, 4 runs (100 atoms): 130 to 218 s each on 16 vCPUs (AMD EPYC, Intel Xeon).", "r²SCAN optical spectrum in VASP, 4 runs (100 atoms): 420 to 630 s each on 16 vCPUs (AMD EPYC, Intel Xeon).", "r²SCAN+rVV10 elastic constants in VASP, with no result: 1,996 s on 16 vCPUs (AMD EPYC)."]}